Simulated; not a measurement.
{"property": "formation energy and charge levels of a defect in a 2D semiconductor or insulator", "host": "monolayer WSe₂ (2H) under 2% biaxial tension", "formula": "WSe2", "defect": "C on a site of Se", "symbol": "C_Se", "series": ["Atoms on a site of Se, in monolayer WSe₂ under 2% biaxial tension, with what is put in changing", "C_Se in monolayer WSe₂, with the biaxial strain changing"], "method": "Plane-wave PAW DFT in our DFT code, on a free-standing monolayer that repeats only in its plane, with no symmetry and no vibrations. r²SCAN+rVV10 made 63 rough relaxations in a cell of 48 sites at one k-point, from different sites, remade bonds, random moves and net spins, and from the lowest neutral shapes among 120 relaxations in the learned potential PET-MAD and in another. r²SCAN+rVV10 relaxed the lowest few at each charge in the main cell of 108 sites at Γ, and HSE06, which has no dispersion here, relaxed the lowest few of those, and each charge's shape at the next. r²SCAN+rVV10 also tried HSE06's lowest. rev-vdW-DF2 relaxed only r²SCAN+rVV10's lowest, or failing that HSE06's. Each of these three functionals has its own lattice, which is strained and held. Forces were brought under 0.025 eV/Å. The charges from −2 to +2 were tried. The screened hybrid is a single point on HSE06's structure. It is r²SCAN with a share of exact exchange that follows the sheet's calculated screening, from 6% at short range to 100% at long range. Spin–orbit coupling is only in the values that name it, which are single points with any moment along the normal. Each listed charge's lowest state in the main cell was tested by our DFT code's search for lower electronic states. A charged cell is corrected to a lone defect by our own form of the dielectric-slab correction (after Komsa and others, Phys. Rev. X 4, 031044), with r²SCAN+rVV10's static polarisabilities and the far atoms' potentials.", "lab_check_and_known_error": "This kind missed its lab check for levels, sites and ionisation energies, and passed it for the type of doping. The levels were measured by tunnelling in Mo and W dichalcogenides on substrates, while these sheets are free, and are themselves uncertain by 0.1 to 0.35 eV. With spin–orbit shifts added, HSE06's one-electron levels missed 21 measured depths by 0.30 eV on average (14% of the gap, against a mark of 10%), mostly by being shallower, and ordered 87% of clearly different pairs rightly. Its charge transition levels missed 12 by 0.29 eV (15%), the screened hybrid's by 0.27 (14%), and both ordered only 55% rightly. HSE06 had the measured type of doping in 24 of 26 cases, and the site, shape or spin in 10 of 14, some of them measured on thicker crystals, and two hosts' ionisation energies missed by 3% on average. Before doubtful measurements were set aside those were 25 of 29, 10 of 15 and, for three hosts, 6%. No formation energy was checked against a measurement. In r²SCAN+rVV10, and mostly in Mo and W dichalcogenides, a cell about twice as large moved formation energies and levels by 0.02 eV on average (under 1% of the mean energy or gap), though a shallow carrier's can move by 0.2. In that functional VASP repeated 49 formation energies to 0.02 eV on average (0.7% of their mean size), and 99 levels to under 0.01 eV (0.3% of the gap). In 59 cases from across this kind, a search with three times the starts found an HSE06 state that was over 0.1 eV lower (4% of a typical gap) at 10 of 195 charges, by up to 0.85 eV, though at none in a Mo or W dichalcogenide.", "definitions": "A defect counts as named while its guests stay near their sites and no other atom leaves its own by most of a bond. Other defects of the same atoms, such as swaps, weren't searched in full. Charge transition levels are thermodynamic, between the lowest shapes and spins found at each charge, and include the weakly screened energy of charging a sheet in vacuum. Of the band gaps, only the screened hybrid's and G₀W₀'s have that energy too, so a level just beyond another method's edge (a negative depth) can be inside a free sheet's gap. The screened hybrid's depths can be a few tenths of an eV too large, as its gap is mostly wider than G₀W₀'s and lacks spin–orbit coupling. A substrate or a dielectric would narrow the gap, and make donors and acceptors shallower. A carrier spreads over the cell if its mean weight on the outer half of the atoms is over 60% of that on all. A charge that is only such a carrier isn't counted, and a method that doesn't hold a charge has no value for its levels. A defect that is positive at mid-gap acts as a donor, and one that is negative as an acceptor, while a neutral one may still be a deep trap. There two charges are given where a level lies within 0.1 eV, and a neutral defect's spread carrier counts as given up. The screening length is 2π times the in-plane polarisability. One-electron levels are Kohn–Sham eigenvalues above that method's valence band, aligned by the far atoms with no charge correction. They're among the ten bands on either side of the last filled one, less those that spread over the cell. Without spin or spin–orbit coupling each holds two electrons. HSE06's solid reservoirs have r²SCAN+rVV10's cells, which are scaled to its own minimum unless they hold layers, chains or molecules. In a limit that is rich in one of the host's elements, the monolayer sets the other's, and no further compound is considered. A method in which the monolayer is unstable against its elements has no such limits. Heights count from the bent sheet, and nearest atoms are in Å from the defect's middle, with z along the normal. Moments are Hirshfeld's. A small v is a vacancy.", "notes": ["At the charge +2, r²SCAN+rVV10 didn't hold a further hole at the defect.", "At the charge +1, HSE06 didn't hold a further hole at the defect.", "In HSE06 the level to the charge -2 lies well inside the conduction band, and isn't listed."], "host_values": {"lattice_constants_Å": {"HSE06": [3.353], "r²SCAN+rVV10": [3.365], "rev-vdW-DF2": [3.37]}, "bonds_in_HSE06_Å": {"W–Se": [2.54]}, "band_gap_eV": {"HSE06": 1.79, "screened hybrid": 2.29, "r²SCAN+rVV10": 1.46, "rev-vdW-DF2": 1.37, "r²SCAN+rVV10 with spin–orbit coupling": 1.17}, "valence_band_from_the_vacuum_eV": {"HSE06": -5.56, "screened hybrid": -5.84, "r²SCAN+rVV10": -5.44, "rev-vdW-DF2": -5.41, "r²SCAN+rVV10 with spin–orbit coupling": -5.17}, "static_screening_length_in_r²SCAN+rVV10_Å": 45.5, "formation_energy_eV_per_formula_unit": {"HSE06": -1.91, "r²SCAN+rVV10": -1.59, "rev-vdW-DF2": -1.45}}, "formation_energy_when_neutral_eV": {"from graphite and solid Se (P3_121)": {"HSE06": 3.39, "r²SCAN+rVV10": 3.19, "rev-vdW-DF2": 2.98}, "on the two limits": "They are lower bounds, since a guest's own compounds with the host's elements may form first, which can raise them by several eV.", "W-rich, with C from graphite": {"HSE06": 2.43, "r²SCAN+rVV10": 2.39, "rev-vdW-DF2": 2.26}, "Se-rich, with C from graphite": {"HSE06": 3.39, "r²SCAN+rVV10": 3.19, "rev-vdW-DF2": 2.98}}, "charge_with_the_Fermi_level_at_mid_gap": {"HSE06": "0", "screened hybrid": "0", "r²SCAN+rVV10": "0", "rev-vdW-DF2": "0"}, "charges_stable_within_the_gap": {"HSE06": [0, -1], "screened hybrid": [0, -1]}, "charge_transition_levels": [{"transition": "(0/-1)", "from_the_vacuum_eV": {"HSE06": -4.21, "screened hybrid": -4.27, "r²SCAN+rVV10": -4.25, "rev-vdW-DF2": -4.25, "r²SCAN+rVV10 with spin–orbit coupling": -4.24}, "above_the_valence_band_eV": {"HSE06": 1.36, "screened hybrid": 1.58, "r²SCAN+rVV10": 1.18, "rev-vdW-DF2": 1.16, "r²SCAN+rVV10 with spin–orbit coupling": 0.92}, "below_the_conduction_band_eV": {"HSE06": 0.44, "screened hybrid": 0.71, "r²SCAN+rVV10": 0.27, "rev-vdW-DF2": 0.21, "r²SCAN+rVV10 with spin–orbit coupling": 0.24}}], "agreement_of_the_methods": "HSE06, r²SCAN+rVV10 and rev-vdW-DF2 agree on the sign of the formation energy from the elements, and span 0.41 eV, or 12% of the largest. HSE06, screened hybrid, r²SCAN+rVV10 and rev-vdW-DF2 agree on its charge at mid-gap. From the vacuum, the 4 functionals' (0/-1) levels span 0.06 eV, or 3% of HSE06's gap.", "states": [{"charge": 0, "method": "HSE06", "net_spin_μB": 0, "structure": "One C lies 0.91 Å inwards from a site of Se, with 3 W at 2.04 Å.", "Bader_charges_e": ["C -1.09"], "one_electron_levels_in_the_gap_eV": {"HSE06": ["1.41: empty, 39% on Se, 36% on W, 25% on C"], "r²SCAN+rVV10 with spin–orbit coupling": ["0.74 (×2): empty"]}, "nearest_atoms": ["C 0.00 0.00 0.66", "W 0.00 -1.88 -0.11", "W -1.63 0.94 -0.11", "W 1.63 0.94 -0.11", "Se 0.00 0.00 -1.86", "Se -3.29 0.00 1.58", "Se -1.64 2.85 1.58", "Se 1.65 -2.85 1.58", "Se 3.29 -0.01 1.58", "Se 1.64 2.85 1.58", "Se -1.65 -2.85 1.58"]}, {"charge": -1, "method": "HSE06", "net_spin_μB": 1, "structure": "One C lies 0.74 Å inwards from a site of Se, with 3 W at 2.04 Å.", "largest_moments_μB": ["C 0.38", "Se 0.08", "W 0.06", "W 0.06", "W 0.06", "W 0.06", "W 0.06"], "Bader_charges_e": ["C -1.15"], "one_electron_levels_in_the_gap_eV": {"HSE06": ["0.75: up, filled, 44% on W, 35% on Se, 21% on C", "1.67: down, empty, 41% on W, 38% on Se, 21% on C"], "r²SCAN+rVV10 with spin–orbit coupling": ["0.51: filled", "1.05: empty"]}, "charge_correction_eV": 0.73, "nearest_atoms": ["C 0.00 0.00 0.83", "W 1.57 0.91 -0.10", "W 0.00 -1.82 -0.10", "W -1.57 0.91 -0.10", "Se 0.00 0.00 -1.92", "Se -1.64 2.83 1.58", "Se -3.27 0.00 1.58", "Se 1.63 -2.84 1.58", "Se 3.27 0.01 1.58", "Se 1.64 2.83 1.58", "Se -1.63 -2.84 1.58"]}], "run_times": ["r²SCAN+rVV10 single point in our DFT code (48 atoms): 22 s on 4 vCPUs (AMD EPYC).", "r²SCAN+rVV10 rough relaxations of the search, up to eight in turn, in our DFT code, 15 runs (48 atoms): 50 to 2,051 s each on 4 vCPUs (AMD EPYC, Intel Xeon).", "relaxations with a learned potential, and not DFT (48 atoms): 8 s on one shared H100.", "relaxations with the learned potential PET-MAD, and not DFT (48 atoms): 126 s on 16 vCPUs (AMD EPYC).", "r²SCAN+rVV10 single point in our DFT code, 5 runs (108 atoms): 34 to 160 s each on 16 vCPUs (AMD EPYC, AMD EPYC 9755).", "r²SCAN+rVV10 relaxation in our DFT code, 7 runs (108 atoms): 113 to 480 s each on 16 vCPUs (Intel Xeon).", "HSE06 single point in our DFT code (108 atoms): 14 s on one H200.", "HSE06 relaxation in our DFT code, 6 runs (108 atoms): 16 to 23 s each on one H100.", "HSE06 search for a lower electronic state in our DFT code, 3 runs (108 atoms): 43 to 56 s each on one H100.", "r²SCAN+rVV10 search for a lower electronic state in our DFT code, 3 runs (108 atoms): 421 to 786 s each on 16 vCPUs (Intel Xeon).", "screened hybrid single point in our DFT code (108 atoms): 32 s on one H200.", "screened hybrid single point with a search for a lower electronic state in our DFT code, 3 runs (108 atoms): 48 to 100 s each on one H100.", "rev-vdW-DF2 single point in our DFT code (108 atoms): 33 s on 16 vCPUs (AMD EPYC).", "rev-vdW-DF2 relaxation with a search for a lower electronic state in our DFT code, 3 runs (108 atoms): 100 to 390 s each on 16 vCPUs (AMD EPYC 9755, Intel Xeon).", "r²SCAN+rVV10 spin–orbit single point in our DFT code (108 atoms): 16 s on one H200.", "r²SCAN+rVV10 spin–orbit single point with a search for a lower electronic state in our DFT code, 3 runs (108 atoms): 21 to 42 s each on one H100."]}